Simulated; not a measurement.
{"material": "amorphous SiO₂/largely crystalline HfO₂ with an oxide layer of 75% Ti and 25% Tc", "family": "dipole layers between amorphous silica and largely crystalline hafnia", "design": {"dopant": "Tc", "codopant": "Ti", "share": 75}, "added_cations_1e14_per_cm2": {"Tc": 1.81, "Ti": 5.44}, "method": "Learned potentials made this structure. NEP89 quenched the two films, and PET-MAD relaxed them, and then, with every mass set to 25 u, melted the middle of the stack at 5000 K, held it at 3200 K for 4.5 ps, cooled it to 1400 K in 9 ps and then to 100 K, and relaxed it. r²SCAN at 500 eV (PAW, Γ point, dipole correction) then relaxed it for up to 12 steps, towards 0.12 eV/Å. Atoms tagged 0 stayed where the potentials put them, and those tagged 2 moved as one body. The undoped stacks' and crystalline oxides' values were calculated beforehand in the DFT code, with the same PAW files. A threshold shift is the vacuum step of a blank, which is the same stack with a layer of HfO₂, less this stack's. In trials with Tc alone, no chain of bonds joined the silica to the hafnia in 8 of 11 cells. The shift of such a cell is that of two separate faces with the oxide between them, and not of a bonded gate stack.", "check_against_measurements": "This method missed its check: for six elements, differences between mean shifts were 0.32 V off, where 0.25 was allowed and predicting no change gives 0.44. That supports a large change's direction, and not its size. The other quantities are unchecked. No measured shift was compared for Tc. Measured with Ti alone, in other stacks: about +0.25 V for 1 nm of its oxide (Maeng et al., Applied Physics Letters 96, 082905, 2010).", "limits": "There is no silicon channel, gate metal or fixed charge, and the layer was put at the interface by hand. The potentials have no explicit long-range electrostatics. PET-MAD's energies favour large dipoles more than r²SCAN's do, so it probably exaggerates differences between layers. The slab's free faces can set its gap. The melt's height is fixed by an assumed volume for each oxide, which the added thickness mostly repeats.", "note": "This is one small glass. Its step scatters from glass to glass by 0.6 to 1.2 V, depending on the layer, so only the mean of many is a prediction. A state's shares are as the DFT code divides it among the atoms, and another division would give other shares.", "zero_of_the_shifts": "The blank only adds HfO₂ to HfO₂, which should shift nothing, yet its vacuum step lies 0.26 ± 0.05 V from that of the stack with no layer, for an unknown cause. So the zero of these shifts is unsure by about that much, and those from the blank were mostly more negative than the measured ones.", "threshold_shift_of_all_cells_V": {"mean": -0.349, "standard_error": 0.079, "cells": 114, "mean_from_the_stack_with_no_layer": -0.101}, "r2SCAN": {"vacuum_step_hafnia_less_silica_eV": -0.452, "slab_gap_eV": 0.594, "highest_filled_state_shares": {"Si": 0.0, "O": 0.95, "Hf": 0.05, "Ti": 0.0, "Tc": 0.0}, "lowest_empty_state_shares": {"Si": 0.01, "O": 0.47, "Hf": 0.01, "Ti": 0.0, "Tc": 0.5}, "threshold_shift_V": -0.966, "largest_force_left_eV_per_angstrom": 0.102, "dopants": {"Tc": {"effective_coordination_number": 4.22, "oxygen_bond_angstrom": 1.743, "share_of_its_oxygens_on_Si": 0.22, "share_of_its_oxygens_on_Hf": 0.33}, "Ti": {"effective_coordination_number": 4.37, "oxygen_bond_angstrom": 1.872, "share_of_its_oxygens_on_Si": 0.68, "share_of_its_oxygens_on_Hf": 0.27}}, "Si_O_Si_bridges": 38, "oxygens_on_one_Si": 20, "O_O_bonds": 0}, "structure_from_the_learned_potentials": {"cell_angstrom": [10.5, 10.5, 30.0], "elements": "Si O O Si Si Si Si O O Si Si O Si O O O O O O Si O O Si O O O O Si O Si O Si O O O O O O Si O O O Si O Si O Si Si O Si O Si Si O O Si O O O O O O O Si O Si O O O O O O O O O Hf Hf Hf O O O Hf O Hf O Hf O Hf Hf Hf O O O Hf O O Hf Hf O O Hf Hf O O O Hf O O Hf O O Hf O O O O O Hf Hf O O Hf O O Hf O O Hf Hf O O O O O O O O O O O Hf O O O O Ti O O O O O Ti O Ti Tc O O Ti Ti O O O O Ti O O O O Tc O O", "tags": "000110000011010101110110011001011111011101001111100011011110010010101010121212222212222122112112112121211122111211212122112212222111211211211122111111111111111111111111111", "positions_angstrom": [[0.76, 0.581, 6.092], [4.452, 4.374, 8.258], [8.65, 3.185, 6.981], [0.868, 4.739, 13.177], [9.588, 4.879, 10.783], [4.683, 7.5, 6.792], [5.706, 1.906, 6.185], [0.191, 9.733, 6.799], [2.17, 0.05, 5.44], [8.631, 1.666, 6.392], [5.967, 6.917, 10.591], [4.436, 7.415, 10.527], [9.533, 9.768, 7.942], [4.56, 6.477, 15.351], [4.379, 6.017, 6.179], [0.172, 0.779, 14.629], [1.183, 1.844, 7.018], [1.849, 0.816, 10.859], [4.692, 3.557, 14.532], [5.032, 2.478, 13.383], [5.341, 3.475, 5.92], [5.644, 10.105, 9.609], [6.85, 4.68, 12.299], [3.704, 10.429, 7.695], [3.813, 7.754, 8.148], [4.58, 9.75, 12.083], [6.219, 3.211, 12.566], [9.352, 4.511, 7.585], [2.787, 3.875, 6.282], [4.068, 7.792, 16.168], [4.206, 8.718, 5.801], [7.623, 3.997, 17.061], [10.411, 10.0, 9.329], [5.848, 5.496, 11.316], [3.835, 1.916, 12.436], [7.064, 0.117, 11.91], [7.197, 1.58, 5.642], [6.619, 8.213, 11.326], [3.167, 4.384, 9.383], [6.969, 5.697, 13.582], [8.646, 0.603, 7.635], [3.173, 3.641, 10.84], [1.56, 3.396, 7.229], [2.054, 3.38, 8.774], [3.158, 7.452, 9.56], [2.861, 7.5, 17.253], [7.607, 10.018, 13.329], [3.069, 1.976, 11.013], [2.191, 8.704, 9.894], [7.62, 7.162, 7.94], [9.89, 1.242, 5.399], [4.726, 0.668, 8.725], [5.935, 9.696, 11.156], [0.466, 9.106, 11.713], [8.622, 8.436, 7.937], [1.122, 9.845, 10.43], [6.961, 6.701, 9.336], [4.039, 1.558, 9.818], [8.204, 4.4, 11.475], [9.582, 4.357, 9.181], [0.354, 4.46, 6.95], [9.707, 6.512, 11.083], [4.675, 0.869, 5.465], [4.265, 4.461, 6.634], [0.253, 4.196, 11.744], [3.661, 10.243, 6.07], [2.588, 5.912, 9.553], [8.454, 5.859, 7.356], [5.276, 8.349, 17.128], [5.608, 1.663, 7.802], [9.378, 6.74, 14.078], [6.298, 7.531, 7.053], [4.994, 4.702, 20.964], [6.525, 1.482, 24.599], [7.868, 5.261, 20.233], [5.087, 1.481, 23.073], [6.126, 1.273, 19.2], [10.342, 4.976, 23.069], [6.199, 10.23, 22.786], [8.97, 4.975, 24.537], [3.673, 6.736, 22.593], [10.337, 1.48, 23.07], [6.486, 1.2, 17.14], [5.084, 8.482, 23.078], [3.671, 10.234, 22.59], [7.672, 10.229, 24.171], [8.931, 3.221, 22.585], [6.031, 5.049, 19.312], [7.675, 6.728, 24.171], [7.675, 3.226, 24.169], [9.935, 8.556, 20.962], [8.774, 5.103, 16.985], [3.713, 8.486, 24.551], [2.185, 5.526, 18.269], [10.084, 3.146, 18.847], [8.925, 6.731, 22.586], [3.476, 10.29, 20.527], [9.039, 10.398, 20.415], [1.273, 8.481, 24.598], [10.241, 4.884, 20.988], [2.422, 6.731, 24.175], [8.886, 3.334, 20.378], [6.208, 3.229, 22.778], [9.11, 7.777, 18.657], [8.664, 8.802, 13.199], [3.664, 3.153, 20.449], [0.958, 3.228, 22.778], [6.53, 4.977, 24.598], [0.88, 1.778, 18.623], [10.465, 10.383, 18.865], [4.748, 10.291, 18.969], [2.424, 3.228, 24.172], [7.481, 3.4, 18.592], [2.448, 8.938, 19.402], [0.951, 6.73, 22.785], [4.682, 8.577, 20.911], [0.949, 10.232, 22.784], [9.46, 6.621, 20.385], [2.42, 10.232, 24.175], [8.965, 8.481, 24.541], [9.342, 1.385, 16.928], [4.407, 7.978, 19.024], [3.715, 1.481, 24.547], [3.68, 3.227, 22.589], [7.412, 8.334, 17.792], [6.2, 6.732, 22.787], [1.278, 4.978, 24.598], [10.336, 8.481, 23.071], [5.091, 4.978, 23.074], [0.839, 6.693, 19.218], [6.385, 9.118, 14.054], [6.363, 7.123, 19.07], [8.921, 10.231, 22.584], [1.47, 9.959, 16.717], [4.837, 1.426, 20.96], [6.525, 8.48, 24.601], [2.393, 1.435, 19.957], [7.664, 1.588, 20.476], [1.272, 1.484, 24.599], [10.162, 1.535, 20.913], [0.715, 8.516, 18.228], [5.007, 3.053, 18.983], [3.719, 4.98, 24.543], [8.965, 1.475, 24.544], [7.911, 9.789, 16.369], [4.749, 4.756, 15.828], [0.063, 7.585, 16.531], [6.152, 4.812, 17.071], [3.73, 8.865, 15.033], [2.173, 3.898, 19.343], [7.633, 2.995, 15.801], [1.529, 3.787, 15.669], [3.176, 4.428, 16.605], [10.328, 7.568, 12.505], [7.921, 1.059, 16.105], [1.144, 6.338, 12.901], [0.871, 5.161, 16.743], [4.596, 10.026, 13.873], [9.857, 6.092, 15.87], [0.971, 8.75, 14.229], [7.717, 7.24, 15.967], [2.091, 3.876, 13.834], [10.462, 4.561, 14.585], [7.621, 7.336, 14.218], [1.415, 2.332, 16.726], [8.071, 0.786, 14.26], [7.486, 9.958, 19.102], [4.085, 5.975, 18.905], [1.405, 10.206, 14.97], [2.799, 0.454, 14.219], [5.434, 1.11, 14.188]]}, "structure_after_r2SCAN": {"cell_angstrom": [10.5, 10.5, 30.0], "elements": "Si O O Si Si Si Si O O Si Si O Si O O O O O O Si O O Si O O O O Si O Si O Si O O O O O O Si O O O Si O Si O Si Si O Si O Si Si O O Si O O O O O O O Si O Si O O O O O O O O O Hf Hf Hf O O O Hf O Hf O Hf O Hf Hf Hf O O O Hf O O Hf Hf O O Hf Hf O O O Hf O O Hf O O Hf O O O O O Hf Hf O O Hf O O Hf O O Hf Hf O O O O O O O O O O O Hf O O O O Ti O O O O O Ti O Ti Tc O O Ti Ti O O O O Ti O O O O Tc O O", "tags": "000110000011010101110110011001011111011101001111100011011110010010101010121212222212222122112112112121211122111211212122112212222111211211211122111111111111111111111111111", "positions_angstrom": [[0.76, 0.581, 6.092], [4.452, 4.374, 8.258], [8.65, 3.185, 6.981], [0.846, 4.643, 13.117], [9.578, 4.84, 10.764], [4.683, 7.5, 6.792], [5.706, 1.906, 6.185], [0.191, 9.733, 6.799], [2.17, 0.05, 5.44], [8.631, 1.666, 6.392], [5.942, 6.85, 10.561], [4.417, 7.361, 10.517], [9.533, 9.768, 7.942], [4.464, 6.326, 15.183], [4.379, 6.017, 6.179], [0.152, 0.615, 14.553], [1.183, 1.844, 7.018], [1.824, 0.8, 10.835], [4.652, 3.444, 14.445], [5.037, 2.378, 13.313], [5.341, 3.475, 5.92], [5.635, 10.066, 9.56], [6.823, 4.594, 12.226], [3.704, 10.429, 7.695], [3.813, 7.754, 8.148], [4.559, 9.693, 12.009], [6.211, 3.117, 12.488], [9.352, 4.511, 7.585], [2.787, 3.875, 6.282], [4.003, 7.639, 16.017], [4.206, 8.718, 5.801], [7.548, 3.874, 16.935], [10.395, 9.987, 9.329], [5.821, 5.406, 11.238], [3.823, 1.825, 12.398], [7.059, 0.05, 11.821], [7.197, 1.58, 5.642], [6.595, 8.144, 11.299], [3.169, 4.375, 9.387], [6.938, 5.606, 13.504], [8.646, 0.603, 7.635], [3.168, 3.617, 10.84], [1.56, 3.396, 7.229], [2.054, 3.38, 8.774], [3.142, 7.432, 9.547], [2.805, 7.329, 17.097], [7.603, 9.934, 13.227], [3.044, 1.95, 10.992], [2.182, 8.686, 9.871], [7.62, 7.162, 7.94], [9.89, 1.242, 5.399], [4.726, 0.668, 8.725], [5.918, 9.628, 11.096], [0.48, 9.064, 11.699], [8.622, 8.436, 7.937], [1.111, 9.821, 10.42], [6.953, 6.669, 9.318], [4.03, 1.546, 9.808], [8.194, 4.349, 11.433], [9.582, 4.357, 9.181], [0.354, 4.46, 6.95], [9.706, 6.467, 11.057], [4.675, 0.869, 5.465], [4.265, 4.461, 6.634], [0.241, 4.121, 11.682], [3.661, 10.243, 6.07], [2.567, 5.896, 9.532], [8.454, 5.859, 7.356], [5.223, 8.172, 16.97], [5.608, 1.663, 7.802], [9.36, 6.657, 13.98], [6.298, 7.531, 7.053], [4.919, 4.507, 20.806], [6.452, 1.299, 24.437], [7.781, 5.094, 20.088], [5.014, 1.298, 22.912], [6.034, 1.086, 19.056], [10.27, 4.793, 22.907], [6.127, 10.047, 22.625], [8.897, 4.792, 24.376], [3.601, 6.553, 22.432], [10.264, 1.297, 22.908], [6.422, 1.024, 16.985], [5.012, 8.299, 22.917], [3.599, 10.051, 22.429], [7.6, 10.046, 24.009], [8.859, 3.038, 22.424], [5.944, 4.884, 19.18], [7.602, 6.546, 24.01], [7.603, 3.043, 24.007], [9.882, 8.39, 20.785], [8.686, 4.984, 16.849], [3.641, 8.303, 24.389], [2.109, 5.35, 18.172], [9.973, 3.006, 18.692], [8.853, 6.548, 22.425], [3.402, 10.106, 20.384], [8.959, 10.229, 20.264], [1.2, 8.298, 24.436], [10.159, 4.695, 20.826], [2.35, 6.548, 24.014], [8.791, 3.173, 20.232], [6.136, 3.046, 22.616], [9.02, 7.573, 18.518], [8.67, 8.73, 13.113], [3.59, 2.957, 20.297], [0.886, 3.045, 22.616], [6.458, 4.794, 24.437], [0.792, 1.65, 18.562], [10.368, 10.218, 18.707], [4.661, 10.105, 18.8], [2.352, 3.046, 24.011], [7.392, 3.248, 18.442], [2.373, 8.747, 19.275], [0.879, 6.548, 22.623], [4.626, 8.41, 20.746], [0.877, 10.049, 22.623], [9.392, 6.44, 20.25], [2.348, 10.049, 24.013], [8.893, 8.298, 24.38], [9.279, 1.275, 16.839], [4.332, 7.816, 18.871], [3.643, 1.298, 24.386], [3.608, 3.044, 22.428], [7.338, 8.144, 17.688], [6.128, 6.549, 22.626], [1.206, 4.795, 24.437], [10.264, 8.298, 22.909], [5.019, 4.795, 22.913], [0.769, 6.522, 19.098], [6.384, 9.05, 13.959], [6.284, 6.952, 18.937], [8.849, 10.048, 22.423], [1.468, 9.809, 16.635], [4.773, 1.24, 20.793], [6.453, 8.297, 24.44], [2.322, 1.25, 19.848], [7.588, 1.408, 20.306], [1.2, 1.301, 24.438], [10.098, 1.363, 20.722], [0.645, 8.361, 18.141], [4.921, 2.867, 18.815], [3.646, 4.797, 24.382], [8.893, 1.292, 24.382], [7.942, 9.678, 16.286], [4.648, 4.633, 15.738], [0.029, 7.455, 16.417], [6.08, 4.685, 16.933], [3.698, 8.737, 14.892], [2.077, 3.692, 19.199], [7.589, 2.835, 15.701], [1.454, 3.628, 15.592], [3.083, 4.274, 16.512], [10.352, 7.499, 12.472], [7.883, 0.916, 15.993], [1.148, 6.241, 12.871], [0.773, 4.992, 16.655], [4.567, 9.956, 13.797], [9.813, 5.965, 15.764], [1.027, 8.612, 14.155], [7.672, 7.142, 15.834], [2.035, 3.735, 13.767], [10.395, 4.458, 14.479], [7.601, 7.253, 14.095], [1.338, 2.171, 16.633], [8.091, 0.691, 14.158], [7.399, 9.778, 18.944], [4.003, 5.805, 18.779], [1.414, 10.08, 14.903], [2.811, 0.396, 14.213], [5.465, 1.019, 14.114]]}, "run_times": ["melt and quench of 2 cells with the learned potential PET-MAD, 64 runs (171 atoms): 2,274 to 5,690 s each on 4 vCPUs (AMD EPYC, Intel Xeon).", "r²SCAN relaxation, 128 runs (171 atoms): 137 to 883 s each on 16 vCPUs (AMD EPYC, Intel Xeon).", "HSE06 single point, 3 runs (171 atoms): 1,009 to 1,162 s each on 16 vCPUs (AMD EPYC)."]}